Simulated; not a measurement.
{"series": "The residual resistivity of amorphous Ti–Al–C with Ti:Al about 3:2", "what_changes": "the share of C", "about": "These values are gathered from the members' own records, and the series may have further members that aren't given here. A pair of members is compared in the methods that have both. The methods disagree on it if two put it in opposite orders, each by more than any stated margin, and it's otherwise too close to tell if one is within that margin. Signs are counted likewise. A percentage is null where the mean size is within the margin. Agreement between methods doesn't show that they're right.", "quantities": [{"quantity": "the residual resistivity, in µΩ·cm", "methods_and_checks": ["The Kubo–Greenwood formula on plane-wave DFT in VASP, with our own extrapolation from an added scattering rate η to none, in three glasses of about 140 atoms that a learned potential quenched, with their atoms at rest after relaxations by a learned potential and then PBEsol. The cells' scatter leaves a value unsure by several per cent or more, in all the methods alike, so close members' order is unsure. We haven't tested the size of the glass's cell, or the speed of its quench. This method missed its lab check on glasses. r²SCAN (or PBEsol, for one with moments) was off by a factor of 1.5 on average, where our limit for passing is 1.35, against the measured resistivities of 14 amorphous alloys of transition metals with Si, Al or N. It was too low for 12 of them, and sevenfold too low for the richest in Si. It also put two of Ti with Si in the wrong order, among three pairs that differ only in composition. All were of two elements, only one had N, and none had Cu, Ru, Rh, Ir, B, C, O or two transition metals."], "members": [{"member": "10.0 at.% C", "note": "Up to 2 of a cell's light atoms ended within 1.6 Å of another, and so are bonded to each other.", "r²SCAN": 211.0, "PBEsol": 199.0, "LDA": 197.0}, {"member": "40.0 at.% C", "note": "Up to 26 of a cell's light atoms ended within 1.6 Å of another, and so are bonded to each other. A relaxation stopped early, with forces of up to 0.11 eV/Å and pressures of up to 0.1 GPa.", "r²SCAN": 265.0, "PBEsol": 246.0, "LDA": 246.0}], "agreement": {"margin": 10.0, "all methods": {"on_each_member's_sign": {"agree": 2, "disagree": 0}, "on_each_pair's_order": {"agree": 1, "disagree": 0}}, "PBEsol against r²SCAN": {"on_each_member's_sign": {"agree": 2, "disagree": 0}, "on_each_pair's_order": {"agree": 1, "disagree": 0}, "mean_difference": -15.5, "mean_absolute_difference_as_percent_of_the_mean_size": 6.5, "mean_absolute_difference_in_changes_between_members_as_percent_of_their_mean_size": 13.0}, "LDA against r²SCAN": {"on_each_member's_sign": {"agree": 2, "disagree": 0}, "on_each_pair's_order": {"agree": 1, "disagree": 0}, "mean_difference": -16.5, "mean_absolute_difference_as_percent_of_the_mean_size": 6.9, "mean_absolute_difference_in_changes_between_members_as_percent_of_their_mean_size": 9.3}}}]}